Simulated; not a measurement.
{"formula": "BaPt3Al5", "space_group": "Cmcm", "property": "electric field gradients and quadrupole couplings", "method": {"name": "r²SCAN", "program": "dft", "known_error": "These runs use's own PAW data, which differ from the ground state's."}, "notes": ["The gradients are for atoms at rest. Vzz is the tensor's principal value of largest size. A coupling is the size of eQVzz/h, for the isotope's tabulated quadrupole moment Q (Stone, IAEA, INDC(NDS)-0833, 2021). A site's number counts its element's sites in the structure's order.", "Spin–orbit coupling is left out, which can move the gradients at and beside Pt. In our tests it moved some heavy elements' by next to nothing, and Bi's in Bi₂Se₃ by over half."], "caution": "Some of these results are doubtful; see the notes after them.", "values": {"sites": {"Ba": {"Vzz_1e21_V_per_m2": 1.07, "asymmetry": 0.46, "isotope": "137Ba", "quadrupole_coupling_size_MHz": 6.12, "highest_NQR_line_MHz": 3.17}, "Pt1": {"Vzz_1e21_V_per_m2": 14.8, "asymmetry": 0.19, "Vzz_axis": "along b"}, "Pt2": {"Vzz_1e21_V_per_m2": -7.93, "asymmetry": 0.94, "Vzz_axis": "along b (towards a neighbouring Al)"}, "Al1": {"Vzz_1e21_V_per_m2": 5.3, "asymmetry": 0.28, "isotope": "27Al", "quadrupole_coupling_size_MHz": 18.8, "highest_NQR_line_MHz": 5.55}, "Al2": {"Vzz_1e21_V_per_m2": -2.48, "asymmetry": 0.06, "isotope": "27Al", "quadrupole_coupling_size_MHz": 8.8, "highest_NQR_line_MHz": 2.64}, "Al3": {"Vzz_1e21_V_per_m2": -1.84, "asymmetry": 0.42, "isotope": "27Al", "quadrupole_coupling_size_MHz": 6.54, "highest_NQR_line_MHz": 1.9}}}, "structure": {"cell": {"a": 4.167, "b": 12.948, "c": 12.849}, "sites": [["Ba", "4c", 0, 0.1684, 0.25], ["Pt", "4c", 0, 0.8892, 0.25], ["Pt", "8f", 0, 0.3883, 0.5339], ["Al", "4a", 0, 0, 0], ["Al", "8f", 0, 0.1989, 0.562], ["Al", "8f", 0, 0.4466, 0.1491]], "relaxed_in": "r²SCAN", "starting_structure": "a calculated one from the Alexandria database"}, "ground_state": {"method": "r²SCAN", "program": "dft", "energy_above_hull_meV_per_atom": 7, "magnetic_order": "none"}, "notes_on_the_results": {"notes": ["By Löwdin's projections in the DFT code, Pt1's d orbitals hold 9.10 electrons, and dxy + dx²−y² − (dxz + dyz)/2 − dz² is −0.12, with z along the axis of Vzz; Pt2's d orbitals hold 9.04 electrons, and dxy + dx²−y² − (dxz + dyz)/2 − dz² is +0.06, with z along the axis of Vzz. These counts move charge from anions to cations, so they compare only between sites with like neighbours, and to about 0.03 electron. A positive imbalance makes Vzz more positive, but uneven p orbitals, which aren't counted, often outweigh it.", "The gradient at Pt1 and Pt2 is what is left of large parts that cancel.", "At Ba, Al1, Al2 and Al3, a coarser mesh of k-points may change the gradient by up to a quarter, or by 0.04 × 10²¹ V/m² where it is small.", "We haven't compared a gradient at Pt1 and Pt2 with measurement, so the known error doesn't cover it.", "Where the asymmetry is near 1, Vzz's sign and axis say little."]}, "run_times": {"this_property": ["r²SCAN single point with electric field gradients (18 atoms, 576 k-points): 60 s on 4 vCPUs (Intel Xeon).", "r²SCAN single point with electric field gradients on a coarser k-mesh as a check (18 atoms, 288 k-points): 41 s on 4 vCPUs (Intel Xeon).", "r²SCAN single point (18 atoms, 288 k-points): 18 s on 16 vCPUs (AMD EPYC).", "Together these used 12 vCPU-minutes."]}}